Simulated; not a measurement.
{"formula": "Tl3Y2CrSe6", "space_group": "C2/m", "property": "Bader charges", "method": {"name": "r²SCAN+rVV10, with Bader's analysis of the density", "program": "our DFT code", "known_error": "In our tests on over 100 crystals, our DFT code's and VASP's mean charges of an element differed by 0.01 e in the median, and by about 0.3 e at most, in perchlorates, where our DFT code's match a calculation with all the electrons."}, "notes": ["A Bader charge is not an oxidation state: in a salt it's usually smaller, and in an alloy it also counts how the atoms share the space.", "Our own script averages the atoms' charges, and gives any maximum of the density on a bond between two like atoms of a non-metal or metalloid to those atoms.", "The values leave out spin–orbit coupling.", "The remaining notes are on the crystal's structure and ground state.", "Without a U, the gap in r²SCAN+rVV10 of a compound with moments on an open d shell can be several times too narrow.", "r²SCAN+rVV10 can choose the wrong magnetic order, or give one to a crystal that really has none."], "caution": "The crystal's structure or ground state is in some doubt; see the notes after the results.", "structure": {"cell": {"a": 6.961, "b": 12.039, "c": 7.993, "beta": 106.74}, "sites": [["Tl", "2a", 0, 0, 0], ["Tl", "4g", 0, 0.3236, 0], ["Y", "4h", 0, 0.1659, 0.5], ["Cr", "2d", 0, 0.5, 0.5], ["Se", "4i", 0.2602, 0, 0.705], ["Se", "8j", 0.2183, 0.3465, 0.6954]], "relaxed_in": "r²SCAN+rVV10", "starting_structure": "a calculated one from the Alexandria database"}, "values": {"mean_charges_e": {"Tl": 0.56, "Y": 1.94, "Cr": 1.3, "Se": -1.15}, "mean_basin_volumes_Å3": {"Tl": 29.6, "Y": 15.1, "Cr": 11.4, "Se": 31.7}}, "ground_state": {"method": "r²SCAN+rVV10", "program": "our DFT code", "energy_above_hull_meV_per_atom": 42, "magnetic_order": "antiferromagnetic"}, "notes_on_the_results": {"notes": ["The remaining notes are on the crystal's structure and ground state.", "The ground state's band edges weren't searched for again with spin–orbit coupling, so its gap with that may be too wide."]}, "run_times": {"this_property": ["Our DFT code, r²SCAN+rVV10 single point with Bader charges (24 atoms, 80 k-points, spin-polarised): 72 s on 16 vCPUs (Intel Xeon)."]}}